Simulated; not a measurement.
{"formula": "AgBiW2O8", "space_group": "C2/m", "property": "elastic stiffness", "method": {"name": "r²SCAN, from the stresses under small strains with the atoms relaxed, at 0 K", "program": "dft", "known_error": "In our tests of r²SCAN on semiconductors and insulators without moments, the bulk modulus was typically 6% from the measured one (167 crystals), and the shear modulus 4%, mostly too high (57)."}, "notes": ["The values leave out spin–orbit coupling.", "The remaining notes are on the crystal's structure and ground state.", "r²SCAN puts Cu's and Ag's filled d levels too high, so such a compound's gap is typically 0.8 to 1.5 eV too narrow, and can close.", "With spin–orbit coupling a gap in r²SCAN is usually too narrow, so it needn't be nearer the real one than the gap without."], "caution": "Some of these results are doubtful; see the notes after them.", "values": {"bulk_modulus_GPa": null, "shear_modulus_GPa": null, "young_modulus_GPa": null, "poisson_ratio": null, "elastically_stable": null, "elastic_constants_GPa": null, "density_g_per_cm3": 8.39}, "structure": {"cell": {"a": 10.182, "b": 11.058, "c": 7.27, "beta": 128.22}, "sites": [["Ag", "4i", 0.1974, 0, 0.5128], ["Bi", "4g", 0, 0.2147, 0], ["W", "4h", 0, 0.3412, 0.5], ["W", "4i", 0.2837, 0, 0.0199], ["O", "4i", 0.0596, 0, 0.8401], ["O", "4i", 0.4798, 0, 0.66], ["O", "8j", 0.0547, 0.2437, 0.3631], ["O", "8j", 0.1733, 0.3752, 0.0956], ["O", "8j", 0.2231, 0.3789, 0.7644]], "relaxed_in": "r²SCAN", "starting_structure": "a calculated one from the Materials Project"}, "ground_state": {"method": "r²SCAN", "program": "dft", "energy_above_hull_meV_per_atom": 0, "magnetic_order": "none"}, "notes_on_the_results": {"notes": ["A strain of about 1% moves atoms by up to 0.26 Å, too far for the stresses to be taken as linear in it, so there are no reliable elastic constants. The crystal is very soft along that motion, or unstable. Atoms of the site Ag move furthest, one of them roughly along b, under the strain ε₂ = +1%, ε₄ = −1.5% (x along a and y in the plane of a and b).", "A linear fit to the stresses all the same gives, in GPa, C₁₁ = 116, C₁₂ = 37.6, C₁₃ = 86.0, C₂₂ = 92.0, C₂₃ = 60.1, C₃₃ = 172, C₄₄ = 2.9, C₅₅ = 45.9, C₆₆ = 1.7, C₁₅ = 4.7, C₂₅ = 7.0, C₃₅ = −4.2, C₄₆ = 8.4 (atoms relaxed under strains of about 1%, x along a and y in the plane of a and b). By those the crystal would be mechanically unstable. These numbers may be far off, and don't count as results."]}, "run_times": {"this_property": ["r²SCAN relaxation in a fixed cell for the elastic constants, 8 runs (24 atoms, 60 k-points): from 50 s (7 steps) to 3.3 min (18 steps) on 16 vCPUs, summing to 16 min."]}}